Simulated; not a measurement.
{"film": "amorphous In–Zn oxide (In:Zn = 2:1)", "defect": "one added Cl", "method": "Plane-wave PAW DFT in our DFT code, at the one k-point (¼, ¼, ¼) and at the film's own fixed lattice. r²SCAN found the structures, with the middle of a smooth cutoff at 330 eV in the searches and then at 540 eV. HSE06, DD-PBE0 and HISS are single points at those structures, at 510 eV. DD-PBE0 has 1/ε∞ = 0.246 of exact exchange, by the film's calculated ε∞, and HISS is a double range-separated hybrid. An even number of electrons was relaxed without spin, and then tested for a lower magnetic state in r²SCAN, but not in the hybrids. \"HSE06, relaxed\" is no single point, but has each structure converged again in HSE06. At each charge DFT relaxed starting structures about the site. Where a first round of those gave a form of the wanted sort, with an even number of electrons, a learned potential proposed more. The lowest form of that sort was taken, which needn't be the lowest in the cell. Where hops were searched, it then settled, step by step, into any lower minimum that it reaches with its charge kept, either over less than 0.2 eV or, if that minimum is no hop away, by a way no higher than its lowest hop. The film wasn't annealed about it. Only the ion Cl⁻ was searched, between the film's atoms or in the place of an O that it pushes out. The first starts lay within about 3.5 Å of the chosen O, and were followed wherever they relaxed to. A formation energy has the Fermi level at the same method's conduction edge, counts Cl from ½Cl₂ at rest, and has Kumagai and Oba's correction for a charge's images. A site that has no such form, as one that traps nothing, has no value. Two sites that lead to one form count once. Each quantity is over the sites that have it in all the methods shown, if there are at least four, and a method that lacks over a fifth of its sites isn't shown. Any groups are by the metals about the defect's anion, or for a level or a filling about the O that was taken out.", "film's_making": "The film is modelled by 8 cubic, periodic and stoichiometric cells of 168 atoms, with no surface and no hydrogen of their own. A learned potential cooled each from a melt, at 30 K/ps from 1,900 to 700 K, at no pressure. Most compositions were cooled more slowly, but those like this one then tend to crystallise. r²SCAN relaxed the cells to zero pressure, though a cube keeps a shear stress of about 1 GPa, and aged them: it put a vacancy (neutral, and +2) or a proton at each O, or a hydride beside each metal atom, relaxed, undid that and relaxed again, and kept any form that was over 0.04 eV lower with no O–O or metal–metal bond. A wider search can still find lower ones. A sputtered or ALD film isn't made so, and its structure may differ.", "known_errors": {"levels": "At 30 sites of ten such defects in three compositions, r²SCAN's search was repeated with up to twice the starts and other random shakes. Of their 55 forms, 51 kept their energy within 0.05 eV. The other four differed by 0.3 to 0.5 eV (20 to 35% of r²SCAN's mean gap), two each way, so a search can miss a lower form. In cells four times as large, relaxed again in r²SCAN at the lower cutoff and with no new search, 55 formation energies moved by 0.13 eV, and 39 levels by 0.12 (root mean squares; both about 9% of that gap). Those of charged added O, of two holes and of two trapped electrons moved by up to 0.5. At the same structures, 16 r²SCAN levels differed in VASP by 0.04 eV, and 47 formation energies by 0.08 (root mean squares; 3 and 6% of that gap)."}, "lab_check": {"levels": "No energy or level of this defect in an amorphous film was compared with a measurement, so those and their trends with composition are unchecked. In crystals, the enthalpies of making ZnCl₂, GaCl₃ and InCl₃ from their metals' oxides and Cl₂, with O₂ given off, were compared with measured ones, at 298 K and with r²SCAN's harmonic modes. HSE06's were 0.06 eV off for each Cl (a root mean square; 25% of these small enthalpies), within our bar of 0.2 eV, r²SCAN's 28%, DD-PBE0's 24% and HISS's 9%. HSE06's changes between metals were off by 12% of the measured changes, within our bar of 50%. None has dispersion, which would lower these open crystals, so errors may cancel there. HSE06's gap of amorphous InGaZnO₄ is 21% under measured ones, and DD-PBE0's and HISS's are 8 to 9% over."}, "density_g/cm³": 6.48, "sites": "8 in 8 cells, each an O that was chosen at random, apart from its cell's others", "of_which_had_their_hops_searched,_and_so_could_settle_lower": 8, "mean_gap_eV": {"r²SCAN": 0.86, "HSE06": 1.9, "DD-PBE0": 2.55, "HISS": 2.78, "HSE06, relaxed": 1.98}, "the formation energy at charge −1, in eV": {"sites": 8, "mean": {"r²SCAN": -0.69, "HSE06": -0.47, "DD-PBE0": -0.78, "HISS": -1.07, "HSE06, relaxed": -0.51}, "standard_deviation": {"r²SCAN": 0.25, "HSE06": 0.26, "DD-PBE0": 0.26, "HISS": 0.28, "HSE06, relaxed": 0.26}, "least": {"r²SCAN": -1.19, "HSE06": -0.98, "DD-PBE0": -1.29, "HISS": -1.52, "HSE06, relaxed": -1.02}, "most": {"r²SCAN": -0.37, "HSE06": -0.2, "DD-PBE0": -0.5, "HISS": -0.75, "HSE06, relaxed": -0.23}}}